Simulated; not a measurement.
{"formula": "BaTiO3", "space_group": "Amm2", "property": "band gap", "method": {"name": "HSE06, without phonons or spin–orbit coupling, but for the values that name the coupling", "program": "dft", "known_error": "In our tests on 25 oxides of early transition metals to which it gave 2 to 4 eV, HSE06 missed the measured gap, mostly an edge of absorption, by 0.4 eV on average, and was usually too wide."}, "notes": ["Coordinates of k are in the reciprocal axes of the conventional cell."], "structure": {"cell": {"a": 3.963, "b": 5.716, "c": 5.749}, "sites": [["Ba", "2a", 0, 0, 0], ["Ti", "2b", 0.5, 0, 0.4844], ["O", "2a", 0, 0, 0.5181], ["O", "4e", 0.5, 0.243, 0.2713]], "relaxed_in": "r²SCAN", "starting_structure": "a measured one from the Crystallography Open Database"}, "values": {"band_gap_eV": 3.75, "gap_type": "indirect", "valence_top_at": "zone-boundary point k = (0.5, 0, 1)", "conduction_bottom_at": "Γ", "least_direct_gap_eV": 4.19, "least_direct_gap_at": "Γ", "band_gap_with_spin_orbit_eV": 3.75}, "measured": ["Measured on BaTiO3 (perovskite): band gap 3.2 eV (approximate, undoped).", "Measured on BaTiO3 (P4mm): band gap 3.1 eV (single crystal).", "Measured on BaTiO3 (tetragonal, P4mm): band gap 3.2 eV.", "Measured on BaTiO3 (P4mm): smallest direct gap 3.05 eV (298 K, optical absorption).", "Measured on BaTiO3 (tetragonal, P4mm): smallest direct gap 3.13 eV (single crystal, 298 K, from k^2 extrapolation, optical absorption edge)."], "ground_state": {"method": "r²SCAN", "program": "dft", "energy_above_hull_meV_per_atom": 0, "band_gap_eV": 2.66, "magnetic_order": "none"}, "notes_on_the_results": {"notes": ["Spin–orbit coupling doesn't change the gap in r²SCAN on this structure, and so is taken not to change HSE06's."]}, "run_times": {"this_property": ["HSE06 single point with band energies (5 atoms, 128 k-points, bands at 1 k-point): 13 s on 16 vCPUs (AMD EPYC).", "r²SCAN+SOC single point with band energies (5 atoms, 128 k-points, with a search for the band edges): 24 s on 16 vCPUs (AMD EPYC).", "Together these used 9.9 vCPU-minutes.", "Of these, the runs added for a study of the band edges with spin–orbit coupling used 6.4 vCPU-minutes."]}}